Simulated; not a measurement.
{"formula": "ScPtZn2", "space_group": "Fm-3m", "property": "optical response and colour of a metal", "method": {"name": "r²SCAN", "program": "dft", "known_error": "In our tests on 21 metals, its reflectance near 633 nm missed the measured one by 4 percentage points in the median, but by 19 to 28 in copper, TiN and AuAl₂, and in an earlier test by 38 in VN."}, "notes": ["The spectrum is that of independent particles, without local fields or spin–orbit coupling. The free electrons' damping isn't calculated, but taken as 0.1 eV. The transitions between bands are smeared by 0.1 eV, and their lifetimes, which would smooth peaks and dips, are left out.", "A reflectance is a flat surface's at normal incidence, and the colour is that of its mirror reflection in daylight. They and ε are means over polarisations. The film is free-standing and has that mean ε, and the sunlight is AM1.5G. The sphere is far smaller than the wavelength, and a value for a range is a mean over photon energy.", "The lowest plasmon is taken as the first energy at which ε₁ rises through zero with an ε₂ under 2, or under 5 if that zero is sharp. The strongest peak of energy loss can lie far higher. Over 8 eV ε₁ often grazes zero, so the plasmon can be many eV wide, and another zero could have counted. Its energy hasn't been tested against measurement."], "values": {"unscreened_plasma_energy_of_free_electrons_eV": 5.36, "lowest_plasmon_eV": 15.02, "interband_onset_eV": null, "reflectance_percent": {"450 nm": 41, "550 nm": 57, "633 nm": 54, "650 nm": 52}, "permittivity_at_633_nm": {"ε1": 2.7, "ε2": 23}, "interband_ε2": {"0.5 eV": 20, "0.75 eV": 7.7, "1 eV": 7.9, "1.25 eV": 10, "1.5 eV": 13, "2 eV": 23, "3 eV": 9.2, "5 eV": 14}, "colour_CIELAB": {"L*": 79, "a*": -4, "b*": 14, "C*": 15}, "sunlight_absorbed_by_an_opaque_piece_percent": 46, "daylight_through_a_10_nm_film_percent": 27, "absorption_of_a_small_sphere_in_water_um2_per_um3": {"400 to 700 nm": 20, "700 to 1350 nm": 8.6}, "mean_interband_ε2_from_800_to_2500_nm": 10}, "structure": {"cell": {"a": 6.248}, "sites": [["Sc", "4a", 0, 0, 0], ["Pt", "4b", 0.5, 0.5, 0.5], ["Zn", "8c", 0.25, 0.25, 0.25]], "relaxed_in": "r²SCAN", "starting_structure": "a calculated one from the Open Quantum Materials Database"}, "ground_state": {"method": "r²SCAN", "program": "dft", "energy_above_hull_meV_per_atom": 53, "magnetic_order": "none"}, "notes_on_the_results": {"notes": ["The mean ε₁ first rises through zero at 1.28 eV, but with an ε₂ of 12 that is too damped to count as a plasmon. The lowest zero that is sharp, or has little loss, is the plasmon at 15.02 eV.", "Up to 8 eV, the mean ε₂ of the transitions between bands has local peaks of 23 at 2.0 eV and 14 at 5.0 eV. It is already over 1 at 0.3 eV, the lowest energy that is looked at, so no onset is given. A clear window, in which it stays under 1 just above the plasmon, is looked for only where the plasmon lies under 5 eV.", "Between 0.5 and 5 eV, a small sphere of it in water absorbs with its most prominent peak at 3.27 eV, where its cross-section for each volume is 37 μm² per μm³ and ε is 0.62 + 7.1i. The sphere's plasmon needs ε₁ near −3.5 and a small ε₂.", "The remaining notes are on the crystal's structure and ground state.", "Another structure of this formula, one from OQMD in space group Pmmn, lies 29 meV per atom below the crystal."]}, "run_times": {"this_property": ["r²SCAN single point with independent-particle optics (4 atoms, 1,024 k-points, 57 bands, k·p interpolation between the k-points): 25 s on 4 vCPUs (AMD EPYC)."]}}